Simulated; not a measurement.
{"formula": "NiRuIr", "space_group": "Imm2", "property": "Bader charges", "method": {"name": "r²SCAN, with Bader's analysis of the density", "program": "our DFT code", "known_error": "In our tests on over 100 crystals, our DFT code's and VASP's mean charges of an element differed by 0.01 e in the median, and by about 0.3 e at most, in perchlorates, where our DFT code's match a calculation with all the electrons."}, "notes": ["A Bader charge is not an oxidation state: in a salt it's usually smaller, and in an alloy it also counts how the atoms share the space.", "Our own script averages the atoms' charges, and gives any maximum of the density on a bond between two like atoms of a non-metal or metalloid to those atoms.", "Electrons between the atoms, as in an electride, count as an atom's unless the density has a maximum there.", "The values leave out spin–orbit coupling."], "structure": {"cell": {"a": 2.683, "b": 3.661, "c": 7.805}, "sites": [["Ni", "2a", 0, 0, 0], ["Ru", "2a", 0, 0, 0.3351], ["Ir", "2a", 0, 0, 0.6667]], "relaxed_in": "r²SCAN", "starting_structure": "a calculated one from the Alexandria database"}, "values": {"mean_charges_e": {"Ni": 0.15, "Ru": 0.19, "Ir": -0.34}, "mean_basin_volumes_Å3": {"Ni": 10.0, "Ru": 13.1, "Ir": 15.3}}, "ground_state": {"method": "r²SCAN", "program": "our DFT code", "energy_above_hull_meV_per_atom": 28, "magnetic_order": "none"}, "run_times": {"this_property": ["Our DFT code, r²SCAN single point with Bader charges (3 atoms, 6,000 k-points): 44 s on 4 vCPUs (AMD EPYC)."]}}